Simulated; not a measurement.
{"title": "Selective deposition: a molecule's loss from a full layer of SiH₃(nBu) [butylsilane] on bare Cu(111), by heat", "notation": "A star marks what is bound to the surface. Where an atom or a bond is called the face's, it may be the layer's.", "scope": "Only a few sorts of loss were searched, and “the by-product” is whatever leaves the layer. The molecule's going back as it came isn't among them. What a scission leaves on the metal wasn't followed further. No other isomer of what leaves was searched.", "series": [{"series": "Selective deposition: a molecule's loss from a layer of SiH₃(nBu) [butylsilane] on each surface, by heat", "what_changes": "the surface"}, {"series": "Selective deposition: a molecule's loss from a layer of each inhibitor on bare Cu(111), by heat", "what_changes": "the inhibitor"}], "method": {"slab": "The slab was cut from the bulk crystal, with 4 atomic layers. The lowest 2 are held at the bulk's places. Its pattern was then repeated in a wider cell. It carries a layer of SiC₄H₁₁ from SiH₃(nBu), held by Si–Cu bonds (SiH₃(nBu) → SiC₄H₁₁* + ½ H₂), with 9 in the cell, or 6.1 per nm². Learned potentials proposed that packing, and it's full by our own criterion. For each sort of loss up to three molecules were tried, from the half that the potential finds better held (or the nearest pairs, for a disulfide), and the easiest is given. A weaker one may go sooner, and the last ones later. For this record DFT relaxed all but the 54 held atoms of the slab's 252 (Cu₁₀₈Si₉C₃₆H₉₉), in a periodic cell of 13.08 by 13.08 Å at 120° (1.48 nm²) that is 30 Å high.", "dft": "Plane-wave PAW DFT, with a cutoff of 510 eV (around which the plane waves fade out), a 2×2 mesh of k-points shifted from Γ by 0.5 and 0.5 of a step, Gaussian smearing of 0.2 eV and a dipole correction. Structures were converged on r²SCAN+rVV10's own forces, to 0.03 eV/Å unless a doubt says otherwise, by our optimiser, in which a learned potential only chooses the next point. Each energy is then a single point with a search for lower electronic states, magnetic ones included. The values in optB88-vdW, rev-vdW-DF2 and RPBE are such single points on r²SCAN+rVV10's structures, and not those methods' own minima or saddles. RPBE has no dispersion term, so can put a state that dispersion binds, as it does a large adsorbed molecule, far too high.", "search_for_reactions": "The sorts of reaction were chosen by rule, from the molecule's groups and the face's sites. Each was searched with the potential PET-MAD (PET-MAD-S 1.6, learned from r²SCAN without spin), with D3(BJ) added, from many conformers at a few sites of each kind, by climbing from half-made bonds and by driving them. DFT followed the likeliest paths of the likeliest sorts, going by their tops and by how firmly their products are held. A product is its own path's, and a lower one may lie at another site. A saddle has a negative curvature in DFT, and was followed down on both sides. No barrier was searched for between the layer and a path's own start. A lower path, or another reaction altogether, may exist.", "warnings": "The optimiser's points go through the program's interface for dynamics, which can warn of a trajectory's energy whenever the search jumps to an unrelated structure. A real change of electronic state at a given structure shows against its single point, and is then listed as a doubt.", "states": "All of these are r²SCAN+rVV10's, unless a key names another method. An atom's number is its place in the cell, and a bonded neighbour is any atom within about 1.3 times the sum of the covalent radii, which at a saddle can be a mere contact. Energies count from the surface before the step, with any arriving gas far away. An imaginary wavenumber is from DFT's curvature along a direction that the optimiser's model gave, so its size is a lower limit. The dipole is the whole cell's, and is positive where its positive end is on top. Lists of vibrations hold the other atoms still, and so can give a smaller imaginary one. Positions are those of the molecule and the atoms that hold it, with the vacuum along +z."}, "known_errors": ["This method's transition states missed our check against measurements: r²SCAN+rVV10 put 18 of 19, mostly of small molecules on silicon and metals, lower against the gas than experiments do, and was off by 0.38 eV on average (76% of their mean size, or 3.7 decades in a rate at 250 °C), and rev-vdW-DF2 by 0.30 eV (59%). A second check judged r²SCAN+rVV10's mean errors by pass marks that we fixed beforehand. Its measurements are mostly of small molecules, and its desorptions mostly of weakly bound ones, near 200 K. The 55 free-energy barriers to desorption from metals were 22% off, mostly too high, which passes, but is no better than guessing one value for all (rev-vdW-DF2 was 30% off, mostly too low, and misses). Without Au and Ag r²SCAN+rVV10's error is 32%, which would miss. The 31 on bare oxides and graphite were 18% off, which passes (rev-vdW-DF2 was 29% off, and misses). The 20 prefactors of desorption were 1.5 decades off, mostly too high, which only just passes, but is no better than guessing one value for all. The 16 free-energy barriers to a first reaction on metals were 26% off, mostly too low, which misses (rev-vdW-DF2 was 26% off, mostly too low, and misses). The 14 free-energy barriers to a layer's decomposition on metals were 51% off, mostly too high, which misses, and is no better than guessing one value for all (rev-vdW-DF2 was 50% off, and misses). The worst was four times too high, in a perfect layer that left its fragments no free site, and 3 more layers gave no value. The 10 chances that a precursor reacts at a collision were 4.2 decades off, too high in 8, which misses, and is no better than guessing one value for all (rev-vdW-DF2 was 4.0 decades off, too high in 8, and misses). About half of those references are our estimates from the dose that saturates a face, whereas the calculation is for its best site. The 12 chances that H₂ or CH₄ reacts at a collision with a metal were 1.6 decades off, too high in 12, which passes (rev-vdW-DF2 was 1.0 decades off, too high in 10, and passes). The 43 full layers' densities were 27% off, which misses. On metals the outcome was right for 42 of 43 molecules that react on heating, and 18 of 27 that leave whole, which misses. Another 5 of its slowest cases hadn't ended. No rate was checked for a precursor of Mo, Ru or Hf, on a native oxide, or for any precursor on a layer.", "Outside the rates, energies are electronic ones, extrapolated to no smearing, with no zero-point, thermal or entropy terms and no spin–orbit coupling. They hold for this slab and coverage, and the slab's size wasn't varied for this case.", "The layer is one small, perfect patch, and its neighbours' rearranging adds noise to every energy. A molecule beside a gap, a step or an earlier loss may go much sooner. One that has made further bonds to the face or to its neighbours, which this layer leaves out, may go much later.", "These are calculated steps on ideal slabs, and no forecast of whether or where a film grows, even where the methods agree. A rule that we built on such steps called 22 of 50 published cases of selective deposition rightly (44%), where always saying “no selectivity” gets 25."], "doubts": ["Some of these results are doubtful; see the notes after them."], "reactions": [{"sort": "Si–C scission, with which other bonds in the layer change too", "equation": "SiC₄H₁₁* → C₄H₉* + SiH* + H*", "reacting_bonds": {"where_the_path's_search_began": "with the C brought to a CuH bonded to nine Cu and one Si, for the third molecule that was tried", "bonds_to_break": ["Si141–C147"], "pairs_that_the_search_drew_together": ["C147–Cu102"]}, "outcome": "One saddle was found on the path.", "doubts": ["Some of these results are doubtful; see the notes after them."], "values": [{"quantity": "energy of the highest saddle, from the surface before it", "eV": {"r²SCAN+rVV10": 2.23, "optB88-vdW": 2.04, "rev-vdW-DF2": 2.02, "RPBE": 1.98}, "agreement": "The slab's 3 methods with dispersion agree on the sign, and span 0.21 eV, or 9% of r²SCAN+rVV10's value. RPBE, without dispersion, has the same sign as r²SCAN+rVV10."}, {"quantity": "reaction energy with all the products on the surface, from the surface before it", "eV": {"r²SCAN+rVV10": 1.53, "optB88-vdW": 1.67, "rev-vdW-DF2": 1.49, "RPBE": 1.46}, "agreement": "The slab's 3 methods with dispersion agree on the sign, and span 0.18 eV, or 12% of r²SCAN+rVV10's value. RPBE, without dispersion, has the same sign as r²SCAN+rVV10."}], "states": [{"state": "the path's start", "is": "a minimum", "energy_eV": 1.05, "lengths_Å": {"Si141–C147": 1.9, "C147–Cu102": 3.33}, "other_bonds_since_the_reactants": "Cu96–Cu102, Cu102–Si109, Cu102–H111, Cu102–Si237, Cu102–H238 and Cu105–H143 formed, and Cu70–Cu102, Cu74–Cu102, Cu75–Cu102, Cu98–Cu102, Cu102–Cu103, Cu102–Cu105 and Cu102–Cu106 parted"}, {"state": "the saddle", "is": "a saddle", "energy_eV": 2.23, "lengths_Å": {"Si141–C147": 2.73, "C147–Cu102": 2.02}, "imaginary_wavenumber_per_cm": 110, "bonded_neighbours_Å": {"Cu102": "H238 1.66, H111 1.71, C147 2.02, Si141 2.28, Si109 2.73, Si237 2.75, Cu101 2.51, Cu97 2.56, Cu96 2.71", "Si141": "H142 1.48, H143 1.63, Cu102 2.28, Cu101 2.29, Cu105 2.36, Cu97 2.63", "C147": "H155 1.09, H156 1.10, C146 1.52, Cu102 2.02"}, "bader_charges_e": {"Cu102": 0.26, "Si141": 1.42, "C147": -0.23}, "work_function_eV": 3.56, "dipole_e_Å": 1.14, "other_bonds_since_the_reactants": "Cu96–Cu102, Cu97–Si141, Cu102–Si109, Cu102–H111, Cu102–Si237, Cu102–H238 and Cu105–H143 formed, and Cu70–Cu102, Cu74–Cu102, Cu75–Cu102, Cu98–Cu102, Cu102–Cu103, Cu102–Cu105 and Cu102–Cu106 parted"}, {"state": "the path's end", "is": "a minimum", "energy_eV": 1.53, "lengths_Å": {"Si141–C147": 3.88, "C147–Cu102": 1.99}, "bonded_neighbours_Å": {"Cu102": "H111 1.65, H238 1.80, C147 1.99, Cu101 2.41, Cu97 2.49, Cu96 2.68, Si109 2.54", "Si141": "H142 1.51, 9 Cu at 2.43 to 2.62", "C147": "H156 1.10, H155 1.10, C146 1.52, Cu102 1.99"}, "bader_charges_e": {"Cu102": 0.36, "Si141": 0.71, "C147": -0.22}, "work_function_eV": 3.69, "dipole_e_Å": 1.03, "other_bonds_since_the_reactants": "Cu70–Si141, Cu74–Si141, Cu75–Si141, Cu96–Cu102, Cu97–Si141, Cu98–Si141, Cu102–Si109, Cu102–H111 and 6 more formed, and Cu70–Cu102, Cu74–Cu102, Cu75–Cu102, Cu98–Cu102, Cu102–Cu103, Cu102–Cu105, Cu102–Cu106, Cu102–Si141 and 1 more parted"}], "vibrations_at_its_top": {"method": "r²SCAN+rVV10, harmonic, with imaginary wavenumbers written as negative", "moving_atoms": "H4CuSi", "zero_point_energy_less_the_reactants_eV": 0.0, "wavenumbers_per_cm": [2204, 1699, 1682, 1456, 1290, 1239, 1134, 688, 673, 579, 566, 429, 302, 248, 203, 135, 109, -79]}, "positions_Å": {"the saddle": "Cu97 0.78 11.24 12.15; Cu101 0.67 8.81 12.01; Cu102 0.26 9.87 14.24; Cu105 2.91 7.61 12.14; Si141 2.34 9.53 13.40; H142 3.20 10.25 14.37; H143 3.07 8.10 13.70; C146 1.25 9.45 17.00; C147 1.09 8.71 15.68; H155 2.00 8.13 15.49; H156 0.27 7.98 15.73", "the path's end": "Cu96 -1.43 10.07 12.16; Cu97 0.72 11.33 12.07; Cu101 0.76 8.81 12.08; Cu102 0.37 9.99 14.14; Si109 -0.17 12.47 14.13; H111 0.80 11.43 14.84; Si141 2.81 10.09 12.27; C146 1.22 9.30 16.82; C147 1.08 8.67 15.44; H155 2.04 8.25 15.11; H156 0.36 7.85 15.46; H238 -1.37 9.92 14.59"}, "notes_on_the_results": {"doubts": ["The path's start lies 1.05 eV above the surface before the step. No path up to it was converged, so a higher saddle may lie there.", "By the path's end, Si141–H143 parted too. The energies include that."]}}], "rates": {"about": "Rates are by transition-state theory, from each named method's energies on r²SCAN+rVV10's structures, with a value for each temperature. The spread is the range of the methods' logarithms. rev-vdW-DF2 and optB88-vdW are close kin, so their agreement shows little. Gases are ideal, with their translation, rigid rotation, symmetry number and spin. Calculated vibrations are r²SCAN+rVV10's harmonic ones, of the whole molecule and of the surface's light atoms that it engages. A small imaginary one counts as real, and any under 50 cm⁻¹ is raised to that. Estimated vibrations come from a rule of ours, which turns a gas's rigid motions into soft vibrations and is fitted to calculated ones, so their prefactors are only typical ones. On 919 calculated states, most of them outside that fit, it misses the free energy's thermal part by 12% on average (about 13-fold in a rate at 280 °C), and by far more with bulky ligands, so it's shifted to match a like calculated state where there is one. “At once” marks a constant over kT/h, about 10¹³ s⁻¹, where this theory fails and no spread is given. A reaction's rate is how fast an unreacted site is converted for good, if that were its only reaction. A product can fall back until its by-product leaves, or until a further step uses it up, which is assumed to take a second. Only the time that a site spends unreacted is counted, so a rate can exceed that step's. Tunnelling, other conformers and a weakly bound molecule's free gliding are left out, so the spread isn't the whole error. These are single steps on an ideal face, and not rates of growth.", "celsius": [150, 250, 350, 450], "reactions": [{"equation": "SiC₄H₁₁* → C₄H₉* + SiH* + H*", "note": "By r²SCAN+rVV10 at 150 °C its product mostly falls back, so its rate rests on the assumed further step, and would be higher if that is quicker, as when its parts move apart on the metal or one of them desorbs.", "vibrations": "calculated and estimated", "over_its_transition_state": {"log10_prefactor_per_second_at_250_C": 12.9, "arrhenius_activation_energy_eV_at_250_C": {"r²SCAN+rVV10": 2.24, "rev-vdW-DF2": 2.02, "optB88-vdW": 2.05}, "log10_rate_constant_per_second": {"r²SCAN+rVV10": [-13.7, -8.6, -5.2, -2.7], "rev-vdW-DF2": [-11.2, -6.6, -3.5, -1.2], "optB88-vdW": [-11.5, -6.8, -3.7, -1.4], "spread": [2.5, 2.0, 1.7, 1.5]}}, "log10_reverse_rate_constant_per_second": {"r²SCAN+rVV10": [3.9, 5.7, 7.0, 7.9], "rev-vdW-DF2": [6.1, 7.5, 8.4, 9.2], "optB88-vdW": [7.8, 8.9, 9.6, 10.2], "spread": [3.9, 3.2, 2.6, 2.3]}, "log10_rate_of_first_reaching_its_product_per_site_per_second": {"r²SCAN+rVV10": [-13.7, -8.6, -5.2, -2.7], "rev-vdW-DF2": [-11.2, -6.6, -3.5, -1.2], "optB88-vdW": [-11.5, -6.8, -3.7, -1.4], "spread": [2.5, 2.0, 1.7, 1.5]}, "log10_rate_per_site_per_second": {"r²SCAN+rVV10": [-17.6, -14.4, -12.2, -10.6], "rev-vdW-DF2": [-17.3, -14.1, -11.9, -10.4], "optB88-vdW": [-19.3, -15.7, -13.3, -11.6], "spread": [2.0, 1.6, 1.4, 1.2]}}]}, "notes_on_the_results": {"doubts": ["In SiC₄H₁₁* → C₄H₉* + SiH* + H* nothing was followed to the gas. Its products lie where the path ended, which may be far above their lowest places. So the molecule may decompose nearly as fast as it crosses that top.", "At the top of SiC₄H₁₁* → C₄H₉* + SiH* + H* one of the face's Cu atoms is pulled 2.1 Å out of it. The top's energy includes that, so it isn't the reaction's on a flat face."]}, "run_times": ["r²SCAN+rVV10 relaxation, with the learned potential PET-MAD choosing the steps (252 atoms): 536 s on 16 vCPUs (Intel Xeon).", "r²SCAN+rVV10 single point, with a search for lower electronic states, 4 runs (252 atoms): 1,352 to 2,580 s each on 16 vCPUs (AMD EPYC, Intel Xeon).", "search for the step's paths with the learned potential PET-MAD and D3(BJ) (252 atoms): 12,330 s on 32 vCPUs (AMD EPYC).", "r²SCAN+rVV10 search for saddles and their ends in the DFT code, with the learned potential PET-MAD choosing the steps (252 atoms): 9,564 s on 16 vCPUs (Intel Xeon).", "rev-vdW-DF2 single point, with a search for lower electronic states (252 atoms): 986 s on 16 vCPUs (Intel Xeon).", "optB88-vdW single point, with a search for lower electronic states (252 atoms): 2,061 s on 16 vCPUs (Intel Xeon).", "RPBE single point, with a search for lower electronic states (252 atoms): 2,463 s on 16 vCPUs (Intel Xeon).", "rev-vdW-DF2 single points on 2 structures in the DFT code, with a search for lower electronic states (252 atoms): 6,332 s on 16 vCPUs (Intel Xeon).", "optB88-vdW single points on 2 structures in the DFT code, with a search for lower electronic states (252 atoms): 2,288 s on 16 vCPUs (Intel Xeon).", "RPBE single points on 2 structures in the DFT code, with a search for lower electronic states (252 atoms): 1,774 s on 16 vCPUs (AMD EPYC).", "r²SCAN+rVV10 force constants by finite differences in the DFT code, 4 runs (252 atoms): 3,725 to 7,167 s each on 16 vCPUs (Intel Xeon)."]}